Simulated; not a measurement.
{"formula": "LaZn2PN4", "space_group": "I-42m", "property": "surface energy and band edges", "of": {"face": "(1 0 0)", "termination": "2 N, with LaZn2P at 0.97 Å beneath it as cut"}, "method": {"name": "r²SCAN on a slab, with HSE06 for the band edges that are marked so", "program": "dft", "known_error": "In our tests on ten faces, ionisation energies were on average 0.4 eV off in HSE06 and 0.8 in r²SCAN, and up to 1.1 and 1.7 too low (MgO), and seven faces' affinities 0.3 and 0.4 eV off on average, and up to 0.9 and 1.2; the surface energy is untested."}, "notes": ["The band edges are the crystal's own, and leave out the face's states in the gap.", "The slab is bare and stoichiometric. A learned potential (PET-OMat) chose its cut and starting positions, from which r²SCAN relaxed it, with its middle held. A reconstruction may have been missed.", "The remaining notes are on the crystal's structure and ground state.", "The gap in r²SCAN is typically 20 to 30% too narrow, by our tests."], "structure": {"cell": {"a": 5.23, "c": 6.98}, "sites": [["La", "2a", 0, 0, 0], ["Zn", "4d", 0, 0.5, 0.25], ["P", "2b", 0, 0, 0.5], ["N", "8i", 0.1849, 0.1849, 0.3655]], "relaxed_in": "r²SCAN", "starting_structure": "a calculated one from the Alexandria database", "slab": {"atoms": 48, "thickness_A": 15.7, "surface_cell": {"a": 5.23, "b": 6.98, "gamma": 90.0}}}, "values": {"surface_energy_J_per_m2": 1.8, "ionisation_energy_eV": 5.85, "electron_affinity_eV": 3.57, "ionisation_energy_hse06_eV": 6.38, "electron_affinity_hse06_eV": 3.17, "gap_at_face_eV": 1.14, "filled_surface_states_above_valence_top_eV": 0.53, "empty_surface_states_below_conduction_bottom_eV": 0.6, "tensile_surface_stress_averaged_over_directions_N_per_m": 3.2, "outer_atoms_move_out_from_slab_middle_A": {"N": -0.07}}, "ground_state": {"method": "r²SCAN", "program": "dft", "energy_above_hull_meV_per_atom": 0, "magnetic_order": "none"}, "notes_on_the_results": {"notes": ["The cut breaks 11.0 La–N (2.51 Å) and 11.0 Zn–N (2.07 Å) bonds per nm², besides 11.0 La–Zn (3.14 Å) contacts, for the two new faces together."]}, "run_times": {"this_property": ["The learned potential PET-OMat, first guess at the structure, which DFT may not use (8 atoms): 11 s on 4 vCPUs (AMD EPYC).", "The learned potential PET-OMat, screening and relaxations of candidate slabs, 3 runs (at most 128 atoms): from 43 s (1 face) to 6.7 min (13 faces) on 16 vCPUs, summing to 8.6 min.", "r²SCAN relaxation in a fixed cell, 6 runs (cell with vacuum): from 16 s (32 atoms, 12 k-points, 5 steps) to 61 s (96 atoms, 8 k-points, 6 steps) on 16 vCPUs (AMD EPYC), summing to 3.6 min.", "r²SCAN single point, 4 runs (cell with vacuum): from 19 s (48 atoms, 12 k-points) to 35 s (96 atoms, 8 k-points) on 16 vCPUs (AMD EPYC), summing to 1.8 min.", "r²SCAN single point, 8 runs: from 10 s (8 atoms, 136 k-points) to 43 s (48 atoms, 12 k-points, cell with vacuum) on 4 vCPUs (AMD EPYC), summing to 3.5 min.", "r²SCAN single point with band energies, 3 runs (cell with vacuum): from 19 s (48 atoms, 12 k-points, bands at 22 k-points) to 1.7 min (96 atoms, 8 k-points, bands at 18 k-points) on 16 vCPUs (AMD EPYC), summing to 3.2 min.", "r²SCAN single point with band energies, 2 runs (8 atoms, bands at 1 k-point): 6 s (75 k-points) and 7 s (5×5×5 k-mesh) on 4 vCPUs (AMD EPYC).", "HSE06 single point with band energies (8 atoms, 5×5×5 k-mesh, bands at 4 k-points): 12 s on 16 vCPUs (AMD EPYC).", "HSE06 single point, 3 runs (cell with vacuum): from 38 s (32 atoms, 6 k-points) to 60 s (48 atoms, 6 k-points) on 16 vCPUs (AMD EPYC), summing to 2.6 min.", "Together these used 5.6 vCPU-hours.", "These runs were for 3 cuts of its faces together."]}}